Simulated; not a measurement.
{"material": "amorphous SiO₂/largely crystalline HfO₂ with an oxide layer of 75% Po and 25% Ga", "family": "dipole layers between amorphous silica and largely crystalline hafnia", "design": {"dopant": "Po", "codopant": "Ga", "share": 25}, "added_cations_1e14_per_cm2": {"Ga": 1.81, "Po": 5.44}, "method": "Learned potentials made this structure. NEP89 quenched the two films, and PET-MAD relaxed them, and then, with every mass set to 25 u, melted the middle of the stack at 5000 K, held it at 3200 K for 4.5 ps, cooled it to 1400 K in 9 ps and then to 100 K, and relaxed it. r²SCAN at 500 eV (PAW, Γ point, dipole correction) then relaxed it for up to 12 steps, towards 0.12 eV/Å. Atoms tagged 0 stayed where the potentials put them, and those tagged 2 moved as one body. The undoped stacks' and crystalline oxides' values were calculated beforehand in the DFT code, with the same PAW files. A threshold shift is the vacuum step of a blank, which is the same stack with a layer of HfO₂, less this stack's.", "check_against_measurements": "This method missed its check: for six elements, differences between mean shifts were 0.32 V off, where 0.25 was allowed and predicting no change gives 0.44. That supports a large change's direction, and not its size. The other quantities are unchecked. No measured shift was compared for Ga. No measured shift was compared for Po.", "limits": "There is no silicon channel, gate metal or fixed charge, and the layer was put at the interface by hand. The potentials have no explicit long-range electrostatics. PET-MAD's energies favour large dipoles more than r²SCAN's do, so it probably exaggerates differences between layers. The slab's free faces can set its gap. The melt's height is fixed by an assumed volume for each oxide, which the added thickness mostly repeats.", "note": "This is one small glass. Its step scatters from glass to glass by 0.6 to 1.2 V, depending on the layer, so only the mean of many is a prediction. A state's shares are as the DFT code divides it among the atoms, and another division would give other shares.", "zero_of_the_shifts": "The blank only adds HfO₂ to HfO₂, which should shift nothing, yet its vacuum step lies 0.26 ± 0.05 V from that of the stack with no layer, for an unknown cause. So the zero of these shifts is unsure by about that much, and those from the blank were mostly more negative than the measured ones.", "threshold_shift_of_all_cells_V": {"mean": -0.705, "standard_error": 0.066, "cells": 123, "mean_from_the_stack_with_no_layer": -0.446}, "r2SCAN": {"vacuum_step_hafnia_less_silica_eV": -0.111, "slab_gap_eV": 2.234, "highest_filled_state_shares": {"Si": 0.0, "O": 0.96, "Hf": 0.04, "Po": 0.0, "Ga": 0.0}, "lowest_empty_state_shares": {"Si": 0.03, "O": 0.5, "Hf": 0.0, "Po": 0.47, "Ga": 0.0}, "threshold_shift_V": -1.307, "largest_force_left_eV_per_angstrom": 0.076, "dopants": {"Ga": {"effective_coordination_number": 3.91, "oxygen_bond_angstrom": 1.831, "share_of_its_oxygens_on_Si": 0.12, "share_of_its_oxygens_on_Hf": 0.88}, "Po": {"effective_coordination_number": 3.91, "oxygen_bond_angstrom": 2.123, "share_of_its_oxygens_on_Si": 0.48, "share_of_its_oxygens_on_Hf": 0.72}}, "Si_O_Si_bridges": 38, "oxygens_on_one_Si": 21, "O_O_bonds": 0}, "structure_from_the_learned_potentials": {"cell_angstrom": [10.5, 10.5, 29.0], "elements": "Si O O Si Si Si Si O O Si Si O Si O O O O O O Si O O Si O O O O Si O Si O Si O O O O O O Si O O O Si O Si O Si Si O Si O Si Si O O Si O O O O O O O Si O Si O O O O O O O O O Hf Hf Hf O O O Hf O Hf O Hf O Hf Hf Hf O O O Hf O O Hf Hf O O Hf Hf O O O Hf O O Hf O O Hf O O O O O Hf Hf O O Hf O O Hf O O Hf Hf O O O O O O O O O O O Hf O O O O Po O Po O O O O O O O O O O Ga Po Po Ga O O O Po Po", "tags": "00011000001101010111011001100101111101110100111110001101111001001010101012121222221222212211211211212121112211121121212211221222211121121121112211111111111111111111111", "positions_angstrom": [[0.76, 0.581, 5.736], [4.452, 4.374, 7.902], [8.65, 3.185, 6.625], [4.172, 3.242, 11.895], [0.506, 7.573, 11.223], [4.683, 7.5, 6.435], [5.706, 1.906, 5.828], [0.191, 9.733, 6.442], [2.17, 0.05, 5.083], [8.631, 1.666, 6.036], [7.912, 7.463, 11.279], [4.167, 7.908, 10.275], [9.533, 9.768, 7.585], [5.56, 4.32, 16.046], [4.379, 6.017, 5.822], [9.302, 4.747, 14.082], [1.183, 1.844, 6.661], [10.27, 9.893, 9.007], [9.374, 7.676, 10.626], [10.459, 4.855, 12.93], [5.341, 3.475, 5.563], [5.565, 9.963, 9.073], [9.58, 3.82, 15.461], [3.704, 10.429, 7.338], [3.813, 7.754, 7.791], [1.915, 0.241, 15.569], [0.319, 9.284, 11.604], [9.352, 4.511, 7.228], [2.787, 3.875, 5.925], [0.614, 8.122, 18.494], [4.206, 8.718, 5.445], [1.38, 1.35, 19.295], [1.532, 7.725, 9.875], [8.61, 0.358, 15.8], [1.345, 4.866, 13.854], [3.03, 2.013, 11.759], [7.197, 1.58, 5.285], [6.688, 8.487, 10.882], [3.314, 4.267, 9.047], [7.631, 5.823, 11.465], [8.646, 0.603, 7.278], [4.116, 3.939, 10.432], [1.56, 3.396, 6.872], [2.054, 3.38, 8.417], [3.038, 7.349, 9.248], [3.545, 4.228, 13.029], [0.442, 10.368, 10.374], [3.359, 0.771, 10.778], [2.054, 0.031, 10.244], [7.62, 7.162, 7.584], [9.89, 1.242, 5.042], [4.726, 0.668, 8.368], [5.273, 9.088, 10.426], [9.053, 1.106, 12.952], [8.622, 8.436, 7.581], [9.467, 2.143, 11.814], [7.268, 6.62, 9.074], [4.011, 1.519, 9.497], [0.098, 1.278, 20.293], [9.582, 4.357, 8.825], [0.354, 4.46, 6.593], [0.054, 3.326, 12.311], [4.675, 0.869, 5.108], [4.265, 4.461, 6.277], [4.937, 6.732, 13.177], [3.661, 10.243, 5.713], [2.804, 5.761, 9.269], [8.454, 5.859, 7.0], [0.085, 5.979, 11.809], [5.608, 1.663, 7.445], [5.527, 2.548, 12.375], [6.298, 7.531, 6.697], [2.151, 7.873, 18.106], [6.657, 1.565, 23.955], [5.378, 7.818, 15.573], [5.219, 1.564, 22.43], [0.012, 0.315, 16.345], [10.474, 5.059, 22.425], [6.331, 10.312, 22.143], [9.102, 5.058, 23.894], [3.805, 6.819, 21.95], [10.469, 1.563, 22.427], [6.392, 3.383, 18.782], [5.216, 8.565, 22.435], [3.803, 10.317, 21.947], [7.804, 10.312, 23.528], [9.063, 3.303, 21.942], [5.903, 6.814, 19.751], [7.807, 6.811, 23.528], [7.807, 3.308, 23.526], [1.769, 7.54, 12.535], [3.372, 4.623, 18.189], [3.845, 8.569, 23.907], [3.076, 6.298, 13.647], [5.021, 8.594, 20.283], [9.057, 6.813, 21.943], [4.46, 10.354, 19.426], [6.574, 8.574, 17.13], [1.405, 8.564, 23.955], [10.174, 5.169, 20.324], [2.554, 6.813, 23.532], [3.835, 0.924, 16.194], [6.34, 3.312, 22.134], [4.459, 1.974, 17.791], [2.192, 2.741, 19.584], [4.185, 3.347, 19.544], [1.09, 3.311, 22.134], [6.662, 5.059, 23.955], [8.004, 3.482, 20.032], [5.054, 7.209, 17.97], [7.754, 8.465, 20.52], [2.556, 3.311, 23.529], [10.489, 9.48, 14.485], [10.345, 6.66, 18.249], [1.083, 6.813, 22.142], [7.513, 5.486, 20.147], [1.081, 10.314, 22.141], [6.458, 2.825, 16.837], [2.552, 10.314, 23.531], [9.097, 8.563, 23.898], [2.496, 0.143, 19.259], [3.555, 7.718, 16.733], [3.847, 1.564, 23.904], [3.812, 3.31, 21.946], [8.962, 6.868, 19.847], [6.332, 6.814, 22.144], [1.41, 5.061, 23.955], [10.468, 8.564, 22.427], [5.223, 5.061, 22.431], [6.618, 10.292, 13.419], [4.916, 1.534, 20.323], [9.322, 3.444, 18.588], [9.053, 10.314, 21.941], [4.958, 5.124, 20.313], [0.033, 8.388, 20.036], [6.657, 8.562, 23.958], [7.633, 1.524, 20.385], [6.584, 10.129, 18.46], [1.404, 1.567, 23.956], [5.71, 1.447, 15.528], [8.41, 9.962, 14.047], [8.292, 3.009, 11.12], [3.851, 5.062, 23.9], [9.097, 1.558, 23.9], [3.232, 5.945, 15.634], [1.891, 2.751, 14.044], [10.474, 4.729, 16.441], [0.558, 4.514, 18.456], [10.342, 1.31, 10.729], [7.763, 8.356, 15.449], [4.317, 9.668, 17.183], [8.176, 3.316, 16.004], [10.436, 9.25, 17.559], [0.721, 1.474, 17.795], [2.748, 8.154, 14.803], [7.994, 7.876, 12.924], [7.534, 7.308, 18.302], [0.042, 2.486, 15.119], [5.516, 1.159, 13.608], [7.688, 4.552, 9.848], [8.456, 10.313, 19.778], [3.811, 4.423, 16.487], [3.759, 0.807, 14.083], [2.901, 2.924, 15.801], [4.454, 10.203, 11.371], [1.846, 9.571, 13.653], [6.699, 6.816, 14.325]]}, "structure_after_r2SCAN": {"cell_angstrom": [10.5, 10.5, 29.0], "elements": "Si O O Si Si Si Si O O Si Si O Si O O O O O O Si O O Si O O O O Si O Si O Si O O O O O O Si O O O Si O Si O Si Si O Si O Si Si O O Si O O O O O O O Si O Si O O O O O O O O O Hf Hf Hf O O O Hf O Hf O Hf O Hf Hf Hf O O O Hf O O Hf Hf O O Hf Hf O O O Hf O O Hf O O Hf O O O O O Hf Hf O O Hf O O Hf O O Hf Hf O O O O O O O O O O O Hf O O O O Po O Po O O O O O O O O O O Ga Po Po Ga O O O Po Po", "tags": "00011000001101010111011001100101111101110100111110001101111001001010101012121222221222212211211211212121112211121121212211221222211121121121112211111111111111111111111", "positions_angstrom": [[0.76, 0.581, 5.736], [4.452, 4.374, 7.902], [8.65, 3.185, 6.625], [4.172, 3.393, 11.871], [0.542, 7.771, 11.216], [4.683, 7.5, 6.435], [5.706, 1.906, 5.828], [0.191, 9.733, 6.442], [2.17, 0.05, 5.083], [8.631, 1.666, 6.036], [7.942, 7.594, 11.353], [4.166, 7.9, 10.276], [9.533, 9.768, 7.585], [5.648, 4.723, 15.955], [4.379, 6.017, 5.822], [9.358, 5.004, 14.001], [1.183, 1.844, 6.661], [10.268, 9.98, 8.997], [9.379, 7.854, 10.673], [10.54, 5.061, 12.879], [5.341, 3.475, 5.563], [5.542, 9.959, 9.084], [9.646, 4.165, 15.432], [3.704, 10.429, 7.338], [3.813, 7.754, 7.791], [1.94, 0.717, 15.432], [0.337, 9.485, 11.574], [9.352, 4.511, 7.228], [2.787, 3.875, 5.925], [0.724, 8.567, 18.439], [4.206, 8.718, 5.445], [1.507, 1.798, 19.186], [1.55, 7.85, 9.853], [8.64, 0.662, 15.78], [1.4, 5.11, 13.831], [3.061, 2.125, 11.75], [7.197, 1.58, 5.285], [6.657, 8.522, 10.917], [3.282, 4.322, 9.019], [7.715, 5.938, 11.476], [8.646, 0.603, 7.278], [4.091, 4.057, 10.402], [1.56, 3.396, 6.872], [2.054, 3.38, 8.417], [3.025, 7.388, 9.23], [3.551, 4.409, 12.979], [0.445, 10.542, 10.328], [3.381, 0.872, 10.769], [2.057, 0.201, 10.191], [7.62, 7.162, 7.584], [9.89, 1.242, 5.042], [4.726, 0.668, 8.368], [5.242, 9.108, 10.449], [9.256, 1.287, 12.966], [8.622, 8.436, 7.581], [9.572, 2.329, 11.804], [7.246, 6.636, 9.057], [4.083, 1.58, 9.498], [0.245, 1.683, 20.195], [9.582, 4.357, 8.825], [0.354, 4.46, 6.593], [0.158, 3.528, 12.267], [4.675, 0.869, 5.108], [4.265, 4.461, 6.277], [4.974, 6.941, 13.202], [3.661, 10.243, 5.713], [2.72, 5.809, 9.193], [8.454, 5.859, 7.0], [0.186, 6.156, 11.737], [5.608, 1.663, 7.445], [5.562, 2.757, 12.318], [6.298, 7.531, 6.697], [2.262, 8.302, 18.073], [6.856, 2.009, 23.866], [5.422, 8.221, 15.498], [5.418, 2.008, 22.34], [0.066, 0.767, 16.283], [10.673, 5.503, 22.336], [6.53, 10.757, 22.053], [9.301, 5.502, 23.804], [4.004, 7.263, 21.86], [10.668, 2.007, 22.337], [6.488, 3.808, 18.701], [5.415, 9.009, 22.346], [4.002, 10.761, 21.857], [8.003, 10.756, 23.438], [9.262, 3.748, 21.852], [6.05, 7.245, 19.695], [8.006, 7.255, 23.438], [8.006, 3.752, 23.436], [1.788, 7.798, 12.527], [3.475, 5.078, 18.137], [4.044, 9.013, 23.818], [3.092, 6.556, 13.624], [5.19, 9.027, 20.198], [9.256, 7.258, 21.853], [4.605, 10.788, 19.405], [6.631, 9.011, 17.096], [1.604, 9.008, 23.865], [10.436, 5.675, 20.227], [2.753, 7.258, 23.442], [3.904, 1.278, 16.156], [6.539, 3.756, 22.044], [4.564, 2.418, 17.684], [2.289, 3.205, 19.482], [4.3, 3.796, 19.507], [1.289, 3.755, 22.045], [6.862, 5.504, 23.866], [8.061, 3.884, 20.01], [5.162, 7.601, 17.912], [7.923, 8.905, 20.456], [2.755, 3.755, 23.439], [10.565, 9.763, 14.513], [10.442, 7.137, 18.144], [1.282, 7.257, 22.052], [7.685, 5.91, 20.077], [1.28, 10.758, 22.051], [6.508, 3.201, 16.785], [2.751, 10.759, 23.442], [9.296, 9.007, 23.808], [2.644, 0.62, 19.123], [3.641, 8.053, 16.706], [4.046, 2.008, 23.814], [4.011, 3.754, 21.856], [9.107, 7.299, 19.775], [6.531, 7.258, 22.054], [1.609, 5.505, 23.865], [10.667, 9.008, 22.338], [5.422, 5.505, 22.341], [6.731, 10.566, 13.366], [5.062, 1.991, 20.231], [9.438, 3.862, 18.625], [9.252, 10.758, 21.851], [5.125, 5.544, 20.225], [0.17, 8.851, 19.974], [6.856, 9.007, 23.868], [7.769, 1.928, 20.322], [6.671, 10.58, 18.391], [1.604, 2.011, 23.866], [5.776, 1.795, 15.476], [8.485, 10.178, 14.075], [8.339, 3.175, 11.198], [4.05, 5.506, 23.81], [9.296, 2.002, 23.811], [3.291, 6.277, 15.592], [1.954, 3.001, 14.046], [10.51, 5.106, 16.392], [0.658, 4.907, 18.4], [10.357, 1.5, 10.646], [7.822, 8.636, 15.441], [4.396, 10.028, 17.106], [8.251, 3.642, 15.986], [10.587, 9.746, 17.536], [0.836, 1.953, 17.69], [2.779, 8.474, 14.777], [8.011, 8.028, 12.967], [7.626, 7.769, 18.253], [0.099, 2.822, 15.097], [5.61, 1.412, 13.598], [7.718, 4.651, 9.891], [8.61, 10.731, 19.749], [3.9, 4.764, 16.45], [3.852, 1.045, 14.057], [2.995, 3.278, 15.736], [4.402, 10.234, 11.37], [1.885, 9.851, 13.639], [6.693, 7.072, 14.403]]}, "run_times": ["melt and quench of 2 cells with the learned potential PET-MAD, 64 runs (167 atoms): 2,151 to 11,276 s each on 4 vCPUs (AMD EPYC, Intel Xeon).", "r²SCAN relaxation, 127 runs (167 atoms): 520 to 3,984 s each on 16 vCPUs (AMD EPYC, Intel Xeon).", "HSE06 single point, 4 runs (167 atoms): 663 to 1,108 s each on 16 vCPUs (AMD EPYC, Intel Xeon)."]}